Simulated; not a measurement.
{"pair": "Zn–Nb", "atomic_numbers": [30, 41], "series": ["Short-range repulsion between Zn and another atom", "Short-range repulsion between Nb and another atom"], "about": "The energy of two neutral atoms as they're pushed together, over that of the separate atoms in the same method. It sets how an ion scatters and slows in plasma etching, sputtering and implantation. Each value is that of the lowest electronic state found with the nuclei at rest. A real collision can be too fast to stay in that state, and can eject electrons, and in a solid the neighbours change the last few eV.", "method": "All-electron calculations in PySCF, spin-unrestricted, with scalar relativity (spin-free X2C), Gaussian nuclei, density fitting and no spin–orbit coupling. The basis is Dyall's uncontracted all-electron triple-zeta one, to which we added even-tempered diffuse functions, and d and f functions in its gaps. It has no counterpoise correction. Of the functionals, r²SCAN is the main one, and only ωB97M-V has a term for dispersion.", "search": "At each distance r²SCAN searched the spins and the numbers of filled σ, π, δ and φ orbitals, in the like double-zeta basis, with real orbitals and the symmetry C2v. It moved one electron at a time, tried the neighbouring distances' configurations and orbitals, and tried opposite spins on the two atoms. The other methods ranked up to twelve of its configurations within 2 eV of its lowest, in that basis. Its own lowest few and each of theirs were then run in the triple-zeta basis, where each method gives its lowest. They all start from r²SCAN's orbitals, so they can miss a state that it puts higher or lacks, as where Hartree–Fock would part the two spins further, or slide into another of the same symmetry. No solution's stability was tested, so one may be a saddle point, and too high. For each free atom, up to eight within 2 eV were run in every method. A d-block atom was also run from every high-spin filling of its s and d orbitals, and of their hybrids. Under about 100 eV, Hartree–Fock then made a like search of its own for the pair, and gives the lower of its two results. MP2 and CCSD(T) weren't run on that search's states.", "correlated_methods": "CCSD(T) is unrestricted MP2 in the triple-zeta basis, plus the difference between CCSD(T) and MP2 in the double-zeta one, without its highest empty orbitals. For the pair it's the lowest over the configurations that are lowest in r²SCAN, ωB97M-V or MP2. A run with an amplitude over 0.6 has broken down, and isn't counted, for the pair or for an atom. CCSD(T) also needs the same Hartree–Fock determinant in both bases. So under 100 eV it isn't given where a jump in the difference between their MP2 correlation energies suggests otherwise, as at about 0.2% of points. MP2 and CCSD(T) correlate the outer 23 of the 71 electrons, and are given only at distances where a gap still lies between those and the rest. In MP2 tests of four heavy pairs that freeze shallow shells, that raised the repulsion by up to 4% at 20 to 110 eV, and by up to 16% at a few eV.", "formulas": "ZBL, Kr–C and Molière aren't calculations of this pair. They're the general screened Coulomb formulas that simulators of sputtering and implantation use, with the last two on Firsov's screening length, as in SDTrimSP's manual (Mutzke et al., report IPP 2019-02).", "numerical_checks": "A sample of 89 pairs was searched again, about twice as widely. Atoms with open d shells are the hardest to search, and there is one such atom in 39 of those pairs, and two in 14. Of the sample's 1845 distances, the second search was over 0.05 eV lower at 5 (at worst by 0.08 eV, for Mg–La at 2.2 Å, or 4% of its energy of 2.11 eV), and the first at 4 (at worst by 0.12 eV, for Br–Zr at 2 Å, or 7.1% of its energy of -1.67 eV). At 24 test geometries of 12 pairs, a much finer grid, exact integrals on the same density, and dropping fewer nearly dependent functions each moved r²SCAN's repulsion by at most 0.004 eV, and at most 0.7%.", "lab_check": "This sort of pair hasn't been checked against measurements, which we have only for pairs of noble gases. Pairs of noble gases missed our check against 26 curves of 14 pairs, which were fitted to the scattering of fast beams between 1954 and 1974, and mostly come from one review (Leonas, Sov. Phys. Usp. 15, 266 (1973)). At the middles of those curves, from 0.4 to 78 eV, r²SCAN's closest approach is off by a mean 5.4% (the mark was 5%, the signed mean is +3.7% and the worst 13%), CCSD(T)'s by 5.4% and the ZBL formula's by 9.7%. In its changes between pairs, of a mean 0.61 Å, r²SCAN is off by 21% (the mark was a third), with the right sign in 219 of the 222 over 0.1 Å.", "doubts": ["Some of these results are doubtful; see the notes after them."], "free_atoms_in_r²SCAN": {"Zn": {"spin": 0, "highest_filled_level_eV": -6.22}, "Nb": {"spin": 5, "highest_filled_level_eV": -3.63}}, "energies_eV": [{"distance_Å": 0.3, "r²SCAN": 7895.5, "LDA": 7877.2, "PBE0": 7890.8, "ωB97M-V": 7895.3, "Hartree–Fock": 7899.7, "ZBL": 8010.5, "Kr–C": 7842.6, "Molière": 8194.5}, {"distance_Å": 0.35, "r²SCAN": 5312.8, "LDA": 5298.3, "PBE0": 5310.3, "ωB97M-V": 5313.7, "Hartree–Fock": 5319.9, "ZBL": 5399.8, "Kr–C": 5301.1, "Molière": 5775.7}, {"distance_Å": 0.4, "r²SCAN": 3688.7, "LDA": 3676.0, "PBE0": 3686.1, "ωB97M-V": 3689.2, "Hartree–Fock": 3693.8, "ZBL": 3765.4, "Kr–C": 3697.2, "Molière": 4201.5}, {"distance_Å": 0.45, "r²SCAN": 2627.7, "LDA": 2617.1, "PBE0": 2625.4, "ωB97M-V": 2627.9, "Hartree–Fock": 2631.1, "ZBL": 2698.0, "Kr–C": 2644.3, "Molière": 3126.5}, {"distance_Å": 0.5, "r²SCAN": 1931.2, "LDA": 1922.6, "PBE0": 1929.6, "ωB97M-V": 1931.6, "Hartree–Fock": 1934.8, "ZBL": 1976.5, "Kr–C": 1931.2, "Molière": 2365.7}, {"distance_Å": 0.6, "r²SCAN": 1051.5, "LDA": 1045.9, "PBE0": 1050.7, "ωB97M-V": 1052.2, "Hartree–Fock": 1053.8, "ZBL": 1117.5, "Kr–C": 1083.4, "Molière": 1403.2}, {"distance_Å": 0.7, "r²SCAN": 575.3, "LDA": 571.5, "PBE0": 575.0, "ωB97M-V": 575.9, "Hartree–Fock": 576.3, "ZBL": 665.7, "Kr–C": 640.4, "Molière": 859.6}, {"distance_Å": 0.8, "r²SCAN": 334.9, "LDA": 332.0, "PBE0": 334.9, "ωB97M-V": 335.4, "Hartree–Fock": 336.2, "ZBL": 412.3, "Kr–C": 393.5, "Molière": 538.4}, {"distance_Å": 0.9, "r²SCAN": 205.5, "LDA": 203.1, "PBE0": 205.6, "ωB97M-V": 206.0, "Hartree–Fock": 207.4, "MP2": 205.0, "CCSD(T)": 205.5, "ZBL": 263.2, "Kr–C": 249.0, "Molière": 342.8}, {"distance_Å": 1.0, "r²SCAN": 130.4, "LDA": 128.1, "PBE0": 130.6, "ωB97M-V": 130.9, "Hartree–Fock": 133.0, "MP2": 129.9, "CCSD(T)": 130.7, "ZBL": 172.2, "Kr–C": 161.1, "Molière": 221.0}, {"distance_Å": 1.1, "r²SCAN": 84.05, "LDA": 81.9, "PBE0": 84.35, "ωB97M-V": 84.53, "Hartree–Fock": 87.2, "MP2": 83.58, "CCSD(T)": 84.5, "ZBL": 115.1, "Kr–C": 106.0, "Molière": 144.0}, {"distance_Å": 1.2, "r²SCAN": 54.68, "LDA": 52.7, "PBE0": 55.04, "ωB97M-V": 55.15, "Hartree–Fock": 58.12, "MP2": 54.3, "CCSD(T)": 55.2, "ZBL": 78.44, "Kr–C": 70.62, "Molière": 94.54}, {"distance_Å": 1.3, "r²SCAN": 35.96, "LDA": 34.14, "PBE0": 36.34, "ωB97M-V": 36.4, "Hartree–Fock": 39.38, "MP2": 35.73, "CCSD(T)": 36.48, "ZBL": 54.36, "Kr–C": 47.54, "Molière": 62.53}, {"distance_Å": 1.4, "r²SCAN": 23.89, "LDA": 22.3, "PBE0": 24.34, "ωB97M-V": 24.36, "Hartree–Fock": 27.18, "MP2": 23.92, "CCSD(T)": 24.46, "ZBL": 38.26, "Kr–C": 32.27, "Molière": 41.6}, {"distance_Å": 1.5, "r²SCAN": 15.88, "LDA": 14.59, "PBE0": 16.37, "ωB97M-V": 16.54, "Hartree–Fock": 19.09, "MP2": 16.12, "CCSD(T)": 16.54, "ZBL": 27.32, "Kr–C": 22.04, "Molière": 27.82}, {"distance_Å": 1.6, "r²SCAN": 10.53, "LDA": 9.369, "PBE0": 10.97, "ωB97M-V": 11.16, "Hartree–Fock": 13.41, "MP2": 10.77, "CCSD(T)": 11.09, "ZBL": 19.77, "Kr–C": 15.14, "Molière": 18.69}, {"distance_Å": 1.8, "r²SCAN": 4.403, "LDA": 3.465, "PBE0": 4.726, "ωB97M-V": 4.884, "Hartree–Fock": 6.651, "MP2": 4.672, "CCSD(T)": 4.819, "ZBL": 10.72, "Kr–C": 7.239, "Molière": 8.527}, {"distance_Å": 2.0, "r²SCAN": 1.523, "LDA": 0.747, "PBE0": 1.755, "ωB97M-V": 1.893, "Hartree–Fock": 3.35, "MP2": 1.775, "CCSD(T)": 1.828, "ZBL": 6.045, "Kr–C": 3.509, "Molière": 3.94}, {"distance_Å": 2.2, "r²SCAN": 0.218, "LDA": -0.43, "PBE0": 0.393, "ωB97M-V": 0.52, "Hartree–Fock": 1.661, "MP2": 0.435, "CCSD(T)": 0.452, "ZBL": 3.518, "Kr–C": 1.719, "Molière": 1.839}, {"distance_Å": 2.4, "r²SCAN": -0.316, "LDA": -0.91, "PBE0": -0.174, "ωB97M-V": -0.051, "Hartree–Fock": 0.749, "MP2": -0.236, "CCSD(T)": -0.165, "ZBL": 2.098, "Kr–C": 0.849, "Molière": 0.865}, {"distance_Å": 2.6, "r²SCAN": -0.547, "LDA": -0.931, "PBE0": -0.418, "ωB97M-V": -0.295, "Hartree–Fock": 0.308, "MP2": -0.451, "CCSD(T)": -0.409, "ZBL": 1.275, "Kr–C": 0.422, "Molière": 0.41}], "closest_approach": {"about": "The turning point of a head-on collision with that energy in the centre-of-mass frame, by interpolating each method's energies.", "values": [{"energy_eV": 1, "distance_Å": {"r²SCAN": 2.062, "LDA": 1.972, "PBE0": 2.09, "ωB97M-V": 2.109, "Hartree–Fock": 2.33, "MP2": 2.098, "CCSD(T)": 2.101, "ZBL": 2.7, "Kr–C": 2.353, "Molière": 2.361}, "formulas'_errors_in_%_of_r²SCAN's_distance": {"ZBL": 30.9, "Kr–C": 14.1, "Molière": 14.5}, "of_the_methods_but_Hartree–Fock": {"spread_in_%_of_r²SCAN's_distance": 6.7, "against_ZBL": "all stop the atoms closer together"}}, {"energy_eV": 3, "distance_Å": {"r²SCAN": 1.879, "LDA": 1.825, "PBE0": 1.897, "ωB97M-V": 1.907, "Hartree–Fock": 2.032, "MP2": 1.896, "CCSD(T)": 1.903, "ZBL": 2.261, "Kr–C": 2.044, "Molière": 2.071}, "formulas'_errors_in_%_of_r²SCAN's_distance": {"ZBL": 20.3, "Kr–C": 8.8, "Molière": 10.3}, "of_the_methods_but_Hartree–Fock": {"spread_in_%_of_r²SCAN's_distance": 4.4, "against_ZBL": "all stop the atoms closer together"}}, {"energy_eV": 10, "distance_Å": {"r²SCAN": 1.612, "LDA": 1.586, "PBE0": 1.623, "ωB97M-V": 1.627, "Hartree–Fock": 1.683, "MP2": 1.618, "CCSD(T)": 1.625, "ZBL": 1.824, "Kr–C": 1.712, "Molière": 1.759}, "formulas'_errors_in_%_of_r²SCAN's_distance": {"ZBL": 13.1, "Kr–C": 6.2, "Molière": 9.1}, "of_the_methods_but_Hartree–Fock": {"spread_in_%_of_r²SCAN's_distance": 2.6, "against_ZBL": "all stop the atoms closer together"}}, {"energy_eV": 30, "distance_Å": {"r²SCAN": 1.344, "LDA": 1.33, "PBE0": 1.348, "ωB97M-V": 1.348, "Hartree–Fock": 1.373, "MP2": 1.343, "CCSD(T)": 1.349, "ZBL": 1.472, "Kr–C": 1.419, "Molière": 1.481}, "formulas'_errors_in_%_of_r²SCAN's_distance": {"ZBL": 9.5, "Kr–C": 5.6, "Molière": 10.2}, "of_the_methods_but_Hartree–Fock": {"spread_in_%_of_r²SCAN's_distance": 1.4, "against_ZBL": "all stop the atoms closer together"}}, {"energy_eV": 100, "distance_Å": {"r²SCAN": 1.06, "LDA": 1.055, "PBE0": 1.061, "ωB97M-V": 1.061, "Hartree–Fock": 1.067, "MP2": 1.059, "CCSD(T)": 1.061, "ZBL": 1.136, "Kr–C": 1.114, "Molière": 1.187}, "formulas'_errors_in_%_of_r²SCAN's_distance": {"ZBL": 7.2, "Kr–C": 5.1, "Molière": 11.9}, "of_the_methods_but_Hartree–Fock": {"spread_in_%_of_r²SCAN's_distance": 0.6, "against_ZBL": "all stop the atoms closer together"}}, {"energy_eV": 300, "distance_Å": {"r²SCAN": 0.822, "LDA": 0.82, "PBE0": 0.822, "ωB97M-V": 0.822, "Hartree–Fock": 0.823, "ZBL": 0.87, "Kr–C": 0.859, "Molière": 0.93}, "formulas'_errors_in_%_of_r²SCAN's_distance": {"ZBL": 5.9, "Kr–C": 4.5, "Molière": 13.2}, "of_the_methods_but_Hartree–Fock": {"spread_in_%_of_r²SCAN's_distance": 0.3, "against_ZBL": "all stop the atoms closer together"}}, {"energy_eV": 1000, "distance_Å": {"r²SCAN": 0.608, "LDA": 0.607, "PBE0": 0.608, "ωB97M-V": 0.608, "Hartree–Fock": 0.609, "ZBL": 0.621, "Kr–C": 0.615, "Molière": 0.669}, "formulas'_errors_in_%_of_r²SCAN's_distance": {"ZBL": 2.0, "Kr–C": 1.0, "Molière": 9.9}, "of_the_methods_but_Hartree–Fock": {"spread_in_%_of_r²SCAN's_distance": 0.2, "against_ZBL": "all stop the atoms closer together"}}, {"energy_eV": 3000, "distance_Å": {"r²SCAN": 0.4299, "LDA": 0.4294, "PBE0": 0.4298, "ωB97M-V": 0.43, "Hartree–Fock": 0.4301, "ZBL": 0.4337, "Kr–C": 0.4308, "Molière": 0.4572}, "formulas'_errors_in_%_of_r²SCAN's_distance": {"ZBL": 0.9, "Kr–C": 0.2, "Molière": 6.4}, "of_the_methods_but_Hartree–Fock": {"spread_in_%_of_r²SCAN's_distance": 0.1, "against_ZBL": "all stop the atoms closer together"}}]}, "momentum_transfer_cross_section": {"about": "The classical scattering integral of 1 − cos θ over the impact area, at that energy in the centre-of-mass frame, by our own quadrature. A calculated curve counts only where it's positive, so the pair's attraction is left out. The nuclear stopping is the energy that the moving atom loses to one at rest, integrated over the impact area, and so is that area times half its loss in a head-on collision. It's for the elements' mean masses, and leaves out electronic stopping.", "values": [{"energy_eV": 100, "area_Å²": {"r²SCAN": 4.1, "LDA": 4.06, "PBE0": 4.11, "ωB97M-V": 4.11, "Hartree–Fock": 4.18, "MP2": 4.09, "CCSD(T)": 4.11, "ZBL": 4.74, "Kr–C": 4.53, "Molière": 5.06}, "formulas'_errors_in_%_of_r²SCAN's_area": {"ZBL": 15.6, "Kr–C": 10.4, "Molière": 23.4}, "nuclear_stopping": {"Zn on Nb": {"energy_in_the_laboratory_eV": 170, "eV_Å²": {"r²SCAN": 339.0, "ZBL": 392.0}}, "Nb on Zn": {"energy_in_the_laboratory_eV": 242, "eV_Å²": {"r²SCAN": 482.0, "ZBL": 557.0}}}}, {"energy_eV": 300, "area_Å²": {"r²SCAN": 2.53, "LDA": 2.52, "PBE0": 2.53, "ωB97M-V": 2.53, "Hartree–Fock": 2.54, "ZBL": 2.85, "Kr–C": 2.78, "Molière": 3.22}, "formulas'_errors_in_%_of_r²SCAN's_area": {"ZBL": 12.8, "Kr–C": 9.7, "Molière": 27.2}, "nuclear_stopping": {"Zn on Nb": {"energy_in_the_laboratory_eV": 511, "eV_Å²": {"r²SCAN": 627.0, "ZBL": 707.0}}, "Nb on Zn": {"energy_in_the_laboratory_eV": 726, "eV_Å²": {"r²SCAN": 891.0, "ZBL": 1010.0}}}}, {"energy_eV": 1000, "area_Å²": {"r²SCAN": 1.4, "LDA": 1.4, "PBE0": 1.4, "ωB97M-V": 1.4, "Hartree–Fock": 1.4, "ZBL": 1.51, "Kr–C": 1.48, "Molière": 1.76}, "formulas'_errors_in_%_of_r²SCAN's_area": {"ZBL": 7.8, "Kr–C": 5.6, "Molière": 25.3}, "nuclear_stopping": {"Zn on Nb": {"energy_in_the_laboratory_eV": 1704, "eV_Å²": {"r²SCAN": 1160.0, "ZBL": 1250.0}}, "Nb on Zn": {"energy_in_the_laboratory_eV": 2421, "eV_Å²": {"r²SCAN": 1650.0, "ZBL": 1770.0}}}}, {"energy_eV": 3000, "area_Å²": {"r²SCAN": 0.755, "LDA": 0.753, "PBE0": 0.754, "ωB97M-V": 0.755, "Hartree–Fock": 0.755, "ZBL": 0.771, "Kr–C": 0.759, "Molière": 0.882}, "formulas'_errors_in_%_of_r²SCAN's_area": {"ZBL": 2.1, "Kr–C": 0.6, "Molière": 16.8}, "nuclear_stopping": {"Zn on Nb": {"energy_in_the_laboratory_eV": 5111, "eV_Å²": {"r²SCAN": 1870.0, "ZBL": 1910.0}}, "Nb on Zn": {"energy_in_the_laboratory_eV": 7263, "eV_Å²": {"r²SCAN": 2660.0, "ZBL": 2710.0}}}}]}, "electronic_states": {"about": "In r²SCAN. The screening is the energy as a share of the bare nuclei's repulsion. The spin is the excess of electrons with one spin over those with the other, or 2S. Where S² is well over S(S + 1), the determinant mixes several spin states, and its spin needn't be the true ground state's. Other methods' spins are given where their lowest configuration's differs. A dipole is positive if the second atom's end is. The next configuration's energy is over the lowest's, and is given only where one that was run lies within 1 eV. It has to differ in its numbers of σ, π, δ or φ electrons, or of doubly filled orbitals.", "values": [{"distance_Å": 0.3, "screening": 0.134, "electrons": "29 σ, 30 π, 12 δ", "spin": 3, "S²": 3.75, "highest_filled_level_eV": -4.19, "dipole_D": -0.33, "starts_tried": 9}, {"distance_Å": 0.35, "screening": 0.105, "electrons": "29 σ, 30 π, 12 δ", "spin": 3, "S²": 3.75, "highest_filled_level_eV": -3.66, "dipole_D": -0.88, "next_configuration_eV": 0.38, "starts_tried": 11}, {"distance_Å": 0.4, "screening": 0.0833, "electrons": "29 σ, 30 π, 12 δ", "spin": 3, "S²": 3.75, "highest_filled_level_eV": -3.59, "dipole_D": -0.2, "next_configuration_eV": 0.29, "starts_tried": 14}, {"distance_Å": 0.45, "screening": 0.0668, "electrons": "28 σ, 31 π, 12 δ", "spin": 1, "S²": 0.76, "highest_filled_level_eV": -3.28, "dipole_D": 4.34, "spin_in_other_methods": {"Hartree–Fock": 3}, "next_configuration_eV": 0.4, "starts_tried": 14}, {"distance_Å": 0.5, "screening": 0.0545, "electrons": "28 σ, 31 π, 12 δ", "spin": 1, "S²": 0.76, "highest_filled_level_eV": -3.61, "dipole_D": 3.58, "next_configuration_eV": 0.6, "starts_tried": 17}, {"distance_Å": 0.6, "screening": 0.0356, "electrons": "30 σ, 30 π, 11 δ", "spin": 3, "S²": 3.77, "highest_filled_level_eV": -3.96, "dipole_D": 3.87, "starts_tried": 23}, {"distance_Å": 0.7, "screening": 0.0227, "electrons": "30 σ, 30 π, 11 δ", "spin": 3, "S²": 3.77, "highest_filled_level_eV": -3.31, "dipole_D": 3.81, "spin_in_other_methods": {"Hartree–Fock": 5}, "next_configuration_eV": 0.26, "starts_tried": 24}, {"distance_Å": 0.8, "screening": 0.0151, "electrons": "30 σ, 30 π, 11 δ", "spin": 3, "S²": 3.77, "highest_filled_level_eV": -3.26, "dipole_D": 4.23, "spin_in_other_methods": {"Hartree–Fock": 5}, "next_configuration_eV": 0.17, "starts_tried": 24}, {"distance_Å": 0.9, "screening": 0.0104, "electrons": "30 σ, 30 π, 11 δ", "spin": 3, "S²": 3.77, "highest_filled_level_eV": -3.29, "dipole_D": 4.57, "spin_in_other_methods": {"Hartree–Fock": 5}, "next_configuration_eV": 0.12, "starts_tried": 22}, {"distance_Å": 1.0, "screening": 0.00736, "electrons": "30 σ, 31 π, 10 δ", "spin": 3, "S²": 3.78, "highest_filled_level_eV": -3.47, "dipole_D": 5.61, "spin_in_other_methods": {"Hartree–Fock": 5}, "next_configuration_eV": 0.08, "starts_tried": 22}, {"distance_Å": 1.1, "screening": 0.00522, "electrons": "30 σ, 31 π, 10 δ", "spin": 3, "S²": 3.78, "highest_filled_level_eV": -3.52, "dipole_D": 5.42, "spin_in_other_methods": {"Hartree–Fock": 5}, "next_configuration_eV": 0.21, "starts_tried": 21}, {"distance_Å": 1.2, "screening": 0.0037, "electrons": "30 σ, 31 π, 10 δ", "spin": 3, "S²": 3.79, "highest_filled_level_eV": -3.55, "dipole_D": 5.14, "spin_in_other_methods": {"Hartree–Fock": 5}, "next_configuration_eV": 0.2, "starts_tried": 19}, {"distance_Å": 1.3, "screening": 0.00264, "electrons": "30 σ, 31 π, 10 δ", "spin": 3, "S²": 3.79, "highest_filled_level_eV": -3.55, "dipole_D": 4.82, "spin_in_other_methods": {"Hartree–Fock": 5}, "next_configuration_eV": 0.11, "starts_tried": 19}, {"distance_Å": 1.4, "screening": 0.00189, "electrons": "31 σ, 30 π, 10 δ", "spin": 5, "S²": 8.76, "highest_filled_level_eV": -4.03, "dipole_D": 2.29, "spin_in_other_methods": {"LDA": 3, "PBE0": 3, "ωB97M-V": 3, "MP2": 3, "CCSD(T)": 3}, "next_configuration_eV": 0.06, "starts_tried": 20}, {"distance_Å": 1.5, "screening": 0.00135, "electrons": "31 σ, 30 π, 10 δ", "spin": 5, "S²": 8.77, "highest_filled_level_eV": -4.02, "dipole_D": 2.4, "spin_in_other_methods": {"ωB97M-V": 3}, "next_configuration_eV": 0.26, "starts_tried": 20}, {"distance_Å": 1.6, "screening": 0.000951, "electrons": "31 σ, 30 π, 10 δ", "spin": 5, "S²": 8.77, "highest_filled_level_eV": -4.03, "dipole_D": 2.32, "next_configuration_eV": 0.39, "starts_tried": 17}, {"distance_Å": 1.8, "screening": 0.000448, "electrons": "31 σ, 30 π, 10 δ", "spin": 5, "S²": 8.79, "highest_filled_level_eV": -3.69, "dipole_D": 1.87, "next_configuration_eV": 0.53, "starts_tried": 17}, {"distance_Å": 2.0, "screening": 0.000172, "electrons": "31 σ, 30 π, 10 δ", "spin": 5, "S²": 8.79, "highest_filled_level_eV": -3.5, "dipole_D": 1.24, "next_configuration_eV": 0.39, "starts_tried": 21}, {"distance_Å": 2.2, "screening": 2.71e-05, "electrons": "31 σ, 30 π, 10 δ", "spin": 5, "S²": 8.79, "highest_filled_level_eV": -3.45, "dipole_D": 0.49, "next_configuration_eV": 0.15, "starts_tried": 20}, {"distance_Å": 2.4, "screening": -4.29e-05, "electrons": "31 σ, 30 π, 10 δ", "spin": 5, "S²": 8.77, "highest_filled_level_eV": -3.51, "dipole_D": -0.2, "next_configuration_eV": 0.01, "starts_tried": 20}, {"distance_Å": 2.6, "screening": -8.03e-05, "electrons": "32 σ, 30 π, 9 δ", "spin": 5, "S²": 8.76, "highest_filled_level_eV": -3.92, "dipole_D": 0.97, "next_configuration_eV": 0.04, "starts_tried": 20}]}, "convergence_with_the_basis": [{"distance_Å": 0.45, "r²SCAN_eV": {"double_zeta": 2659.8, "triple_zeta": 2627.7, "quadruple_zeta": 2623.6}, "triple_over_quadruple_in_%": 0.2}, {"distance_Å": 0.8, "r²SCAN_eV": {"double_zeta": 337.8, "triple_zeta": 334.9, "quadruple_zeta": 334.1}, "triple_over_quadruple_in_%": 0.2}, {"distance_Å": 1.3, "r²SCAN_eV": {"double_zeta": 36.32, "triple_zeta": 35.96, "quadruple_zeta": 35.8}, "triple_over_quadruple_in_%": 0.4}, {"distance_Å": 1.8, "r²SCAN_eV": {"double_zeta": 4.48, "triple_zeta": 4.403, "quadruple_zeta": 4.39}, "triple_over_quadruple_in_%": 0.3}], "against_VASP": {"about": "How close VASP's PAW files can come. These are other runs than those above: r²SCAN without spin and with Fermi smearing of 0.3 eV, for the pair and its atoms, so that both codes treat spin and occupations alike. The values are free energies. VASP had its PBE-made files, a cubic box of 11 Å and the stated cutoff. Its error is against PySCF with all electrons, and includes those of its frozen cores, its overlapping spheres, its cutoff and its box, and that of PySCF's basis. The box's reached 3.5% in tests with Cs, at 3 eV. VASP's error is given as a percentage only where the all-electron repulsion is over 3 eV. A null is a run that didn't converge or finish, as VASP's may not where its spheres overlap far.", "values": [{"distance_Å": 1.0, "all_electrons_eV": 128.7, "VASP_eV": {"Zn and Nb_pv at 400 eV": 173.2, "Zn and Nb_sv at 400 eV": 123.6, "Zn_sv_GW and Nb_sv_GW at 900 eV": 153.2}, "error_in_%": {"Zn and Nb_pv at 400 eV": 34.6, "Zn and Nb_sv at 400 eV": -3.9, "Zn_sv_GW and Nb_sv_GW at 900 eV": 19.1}}, {"distance_Å": 1.1, "all_electrons_eV": 82.37, "VASP_eV": {"Zn and Nb_pv at 400 eV": 111.2, "Zn and Nb_sv at 400 eV": 79.29, "Zn_sv_GW and Nb_sv_GW at 900 eV": 90.88}, "error_in_%": {"Zn and Nb_pv at 400 eV": 35.1, "Zn and Nb_sv at 400 eV": -3.7, "Zn_sv_GW and Nb_sv_GW at 900 eV": 10.3}}, {"distance_Å": 1.2, "all_electrons_eV": 53.0, "VASP_eV": {"Zn and Nb_pv at 400 eV": 70.88, "Zn and Nb_sv at 400 eV": 51.06, "Zn_sv_GW and Nb_sv_GW at 900 eV": 55.7}, "error_in_%": {"Zn and Nb_pv at 400 eV": 33.7, "Zn and Nb_sv at 400 eV": -3.7, "Zn_sv_GW and Nb_sv_GW at 900 eV": 5.1}}, {"distance_Å": 1.3, "all_electrons_eV": 34.2, "VASP_eV": {"Zn and Nb_pv at 400 eV": 44.73, "Zn and Nb_sv at 400 eV": 33.39, "Zn_sv_GW and Nb_sv_GW at 900 eV": 35.0}, "error_in_%": {"Zn and Nb_pv at 400 eV": 30.8, "Zn and Nb_sv at 400 eV": -2.4, "Zn_sv_GW and Nb_sv_GW at 900 eV": 2.4}}, {"distance_Å": 1.4, "all_electrons_eV": 22.11, "VASP_eV": {"Zn and Nb_pv at 400 eV": 27.99, "Zn and Nb_sv at 400 eV": 22.18, "Zn_sv_GW and Nb_sv_GW at 900 eV": 22.34}, "error_in_%": {"Zn and Nb_pv at 400 eV": 26.6, "Zn and Nb_sv at 400 eV": 0.3, "Zn_sv_GW and Nb_sv_GW at 900 eV": 1.1}}, {"distance_Å": 1.5, "all_electrons_eV": 14.26, "VASP_eV": {"Zn and Nb_pv at 400 eV": 17.43, "Zn and Nb_sv at 400 eV": 14.8, "Zn_sv_GW and Nb_sv_GW at 900 eV": 14.35}, "error_in_%": {"Zn and Nb_pv at 400 eV": 22.2, "Zn and Nb_sv at 400 eV": 3.8, "Zn_sv_GW and Nb_sv_GW at 900 eV": 0.6}}, {"distance_Å": 1.6, "all_electrons_eV": 9.09, "VASP_eV": {"Zn and Nb_pv at 400 eV": 10.77, "Zn and Nb_sv at 400 eV": 9.718, "Zn_sv_GW and Nb_sv_GW at 900 eV": 9.153}, "error_in_%": {"Zn and Nb_pv at 400 eV": 18.5, "Zn and Nb_sv at 400 eV": 6.9, "Zn_sv_GW and Nb_sv_GW at 900 eV": 0.7}}, {"distance_Å": 1.8, "all_electrons_eV": 3.296, "VASP_eV": {"Zn and Nb_pv at 400 eV": 3.769, "Zn and Nb_sv at 400 eV": 3.575, "Zn_sv_GW and Nb_sv_GW at 900 eV": 3.324}, "error_in_%": {"Zn and Nb_pv at 400 eV": 14.3, "Zn and Nb_sv at 400 eV": 8.5, "Zn_sv_GW and Nb_sv_GW at 900 eV": 0.8}}, {"distance_Å": 2.0, "all_electrons_eV": 0.678, "VASP_eV": {"Zn and Nb_pv at 400 eV": 0.832, "Zn and Nb_sv at 400 eV": 0.739, "Zn_sv_GW and Nb_sv_GW at 900 eV": 0.689}}, {"distance_Å": 2.2, "all_electrons_eV": -0.433, "VASP_eV": {"Zn and Nb_pv at 400 eV": -0.367, "Zn and Nb_sv at 400 eV": -0.417, "Zn_sv_GW and Nb_sv_GW at 900 eV": -0.427}}]}, "notes_on_the_results": {"doubts": ["At 1.5, 1.6 Å a coupled-cluster amplitude is over 0.25, so one determinant describes the pair poorly, and MP2 and CCSD(T) are less sure there."]}, "run_times": ["a free atom's levels in PySCF, in r²SCAN and then Hartree–Fock, to choose its frozen core, 2 runs (1 atoms): 3 to 13 s each on 16 vCPUs (AMD EPYC).", "all-electron runs of a free atom in PySCF: a search of its configurations in r²SCAN, and then LDA, PBE0, ωB97M-V, Hartree–Fock, MP2 and CCSD(T), 2 runs (1 atoms): 11 to 273 s each on 16 vCPUs (AMD EPYC).", "all-electron runs of the pair at each distance in PySCF: a search of its configurations in r²SCAN, and then LDA, PBE0, ωB97M-V, Hartree–Fock, MP2 and CCSD(T) (2 atoms): 4,796 s on 32 vCPUs (AMD EPYC).", "a search of the pair's configurations, in all-electron Hartree–Fock in PySCF (2 atoms): 3,174 s on 16 vCPUs (AMD EPYC).", "all-electron runs of a free atom in PySCF, from each high-spin filling of its s and d orbitals: r²SCAN, LDA, PBE0, ωB97M-V, Hartree–Fock, MP2 and CCSD(T) (1 atoms): 229 s on 16 vCPUs (AMD EPYC).", "all-electron r²SCAN single points without spin in PySCF, of the pair and its atoms (2 atoms): 116 s on 16 vCPUs (AMD EPYC)."]}